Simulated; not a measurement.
{"formula": "Lu2Te5O13", "space_group": "P-1", "property": "electric field gradients and quadrupole couplings", "method": {"name": "r²SCAN+rVV10", "program": "dft", "known_error": "In our tests on 74 crystals, 83 quadrupole couplings of various elements lay typically 10% from the measured ones, and within 25% four times in five, though small ones can be far off."}, "notes": ["The gradients are for atoms at rest. Vzz is the tensor's principal value of largest size. A coupling is the size of eQVzz/h, for the isotope's tabulated quadrupole moment Q (Stone, IAEA, INDC(NDS)-0833, 2021). A site's number counts its element's sites in the structure's order.", "Spin–orbit coupling is left out, which can move the gradients at and beside Lu and Te. In our tests it moved some heavy elements' by next to nothing, and Bi's in Bi₂Se₃ by over half.", "The remaining notes are on the crystal's structure and ground state.", "The gap in r²SCAN+rVV10 is typically 20 to 30% too narrow, by our tests."], "caution": "Some of these results are doubtful; see the notes after them.", "values": {"sites": {"Lu1": {"Vzz_1e21_V_per_m2": -14.0, "asymmetry": 0.96, "isotope": "175Lu", "quadrupole_coupling_size_MHz": 1182, "highest_NQR_line_MHz": 228}, "Lu2": {"Vzz_1e21_V_per_m2": -13.8, "asymmetry": 0.82, "isotope": "175Lu", "quadrupole_coupling_size_MHz": 1166, "highest_NQR_line_MHz": 232}, "Te1": {"Vzz_1e21_V_per_m2": -49.9, "asymmetry": 0.44}, "Te2": {"Vzz_1e21_V_per_m2": -49.0, "asymmetry": 0.34}, "Te3": {"Vzz_1e21_V_per_m2": -50.0, "asymmetry": 0.12}, "Te4": {"Vzz_1e21_V_per_m2": -48.3, "asymmetry": 0.17}, "Te5": {"Vzz_1e21_V_per_m2": -52.3, "asymmetry": 0.35}, "O1": {"Vzz_1e21_V_per_m2": 10.5, "asymmetry": 0.05, "Vzz_axis": "towards a neighbouring Te", "isotope": "17O", "quadrupole_coupling_size_MHz": 6.5, "highest_NQR_line_MHz": 1.95}, "O2": {"Vzz_1e21_V_per_m2": 10.5, "asymmetry": 0.33, "Vzz_axis": "towards a neighbouring Te", "isotope": "17O", "quadrupole_coupling_size_MHz": 6.47, "highest_NQR_line_MHz": 1.9}, "O3": {"Vzz_1e21_V_per_m2": 12.9, "asymmetry": 0.58, "Vzz_axis": "at 23° to its shortest bond (to Te)", "isotope": "17O", "quadrupole_coupling_size_MHz": 8.01, "highest_NQR_line_MHz": 2.27}, "O4": {"Vzz_1e21_V_per_m2": 8.79, "asymmetry": 0.3, "Vzz_axis": "towards a neighbouring Te", "isotope": "17O", "quadrupole_coupling_size_MHz": 5.44, "highest_NQR_line_MHz": 1.6}, "O5": {"Vzz_1e21_V_per_m2": 9.97, "asymmetry": 0.3, "Vzz_axis": "towards a neighbouring Te", "isotope": "17O", "quadrupole_coupling_size_MHz": 6.17, "highest_NQR_line_MHz": 1.82}, "O6": {"Vzz_1e21_V_per_m2": 9.59, "asymmetry": 0.19, "Vzz_axis": "towards a neighbouring Te", "isotope": "17O", "quadrupole_coupling_size_MHz": 5.94, "highest_NQR_line_MHz": 1.77}, "O7": {"Vzz_1e21_V_per_m2": 11.1, "asymmetry": 0.24, "Vzz_axis": "towards a neighbouring Te", "isotope": "17O", "quadrupole_coupling_size_MHz": 6.84, "highest_NQR_line_MHz": 2.03}, "O8": {"Vzz_1e21_V_per_m2": 11.3, "asymmetry": 0.34, "Vzz_axis": "towards a neighbouring Te", "isotope": "17O", "quadrupole_coupling_size_MHz": 6.99, "highest_NQR_line_MHz": 2.05}, "O9": {"Vzz_1e21_V_per_m2": 10.3, "asymmetry": 0.18, "Vzz_axis": "towards a neighbouring Te", "isotope": "17O", "quadrupole_coupling_size_MHz": 6.41, "highest_NQR_line_MHz": 1.91}, "O10": {"Vzz_1e21_V_per_m2": 9.89, "asymmetry": 0.27, "Vzz_axis": "towards a neighbouring Te", "isotope": "17O", "quadrupole_coupling_size_MHz": 6.12, "highest_NQR_line_MHz": 1.81}, "O11": {"Vzz_1e21_V_per_m2": 10.5, "asymmetry": 0.38, "Vzz_axis": "at 14° to its shortest bond (to Te)", "isotope": "17O", "quadrupole_coupling_size_MHz": 6.49, "highest_NQR_line_MHz": 1.89}, "O12": {"Vzz_1e21_V_per_m2": 10.5, "asymmetry": 0.37, "Vzz_axis": "at 15° to its shortest bond (to Te)", "isotope": "17O", "quadrupole_coupling_size_MHz": 6.49, "highest_NQR_line_MHz": 1.9}, "O13": {"Vzz_1e21_V_per_m2": 10.9, "asymmetry": 0.04, "Vzz_axis": "towards a neighbouring Te", "isotope": "17O", "quadrupole_coupling_size_MHz": 6.78, "highest_NQR_line_MHz": 2.03}}}, "structure": {"cell": {"a": 6.829, "b": 8.556, "c": 10.418, "alpha": 88.34, "beta": 86.54, "gamma": 74.73}, "sites": [["Lu", "2i", 0.0001, 0.2603, 0.2614], ["Lu", "2i", 0.449, 0.47, 0.3193], ["Te", "2i", 0.1277, 0.3493, 0.6038], ["Te", "2i", 0.1579, 0.8042, 0.1354], ["Te", "2i", 0.2717, 0.3964, 0.9809], ["Te", "2i", 0.2913, 0.8802, 0.4706], ["Te", "2i", 0.4371, 0.9054, 0.8025], ["O", "2i", 0.0403, 0.3517, 0.0648], ["O", "2i", 0.0569, 0.821, 0.5363], ["O", "2i", 0.0631, 0.2694, 0.78], ["O", "2i", 0.0636, 0.0168, 0.193], ["O", "2i", 0.1286, 0.4931, 0.3989], ["O", "2i", 0.2325, 0.5012, 0.6837], ["O", "2i", 0.3135, 0.7354, 0.7905], ["O", "2i", 0.3266, 0.2255, 0.2788], ["O", "2i", 0.3375, 0.7374, 0.2685], ["O", "2i", 0.3362, 0.5129, 0.1156], ["O", "2i", 0.3446, 0.985, 0.6226], ["O", "2i", 0.4577, 0.1916, 0.0177], ["O", "2i", 0.4683, 0.6716, 0.4986]], "relaxed_in": "r²SCAN+rVV10", "starting_structure": "a measured one from the Crystallography Open Database"}, "ground_state": {"method": "r²SCAN+rVV10", "program": "dft", "energy_above_hull_meV_per_atom": 1, "magnetic_order": "none"}, "notes_on_the_results": {"notes": ["By Löwdin's projections, O3's p orbital along the axis of Vzz holds 1.44 electrons, and the two across it 1.81 each on average; O7's p orbital along the axis of Vzz holds 1.47 electrons, and the two across it 1.78 each on average; O8's p orbital along the axis of Vzz holds 1.47 electrons, and the two across it 1.78 each on average. These counts move charge from anions to cations, so they compare only between sites with like neighbours, and to about 0.03 electron. In our tests such counts followed large changes of a gradient, but not always those of about 10%.", "Where the asymmetry is near 1, Vzz's sign and axis say little."]}, "run_times": {"this_property": ["r²SCAN+rVV10 single point with electric field gradients (40 atoms, 72 k-points): 47 s on 16 vCPUs (AMD EPYC).", "r²SCAN+rVV10 single point (40 atoms, 72 k-points): 89 s on 16 vCPUs (AMD EPYC).", "Together these used 36 vCPU-minutes."]}}